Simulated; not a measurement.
{"formula": "W2Ru5AlB2", "space_group": "P4/mbm", "property": "plasma frequency and Fermi velocity", "method": {"name": "r²SCAN", "program": "The DFT code and BoltzTraP2 26.3.1", "known_error": "In our tests on 28 metals, its plasma frequencies missed the measured ones by 13% in the median and were mostly too high, most of all in the magnets Fe and FeSn, at 1.7 and 2.6 times the measured."}, "notes": ["BoltzTraP2 interpolated the bands from 1444 irreducible k-points. The sums over the Fermi surface are at 300 K, without spin–orbit coupling. The plasma frequency is Drude's, unscreened. All electrons are taken to have one mean free path λ, which isn't calculated. Correlations that make electrons heavier are left out."], "caution": "Some of these results are doubtful; see the notes after them.", "structure": {"cell": {"a": 9.233, "c": 2.893}, "sites": [["W", "4g", 0.1787, 0.6787, 0], ["Ru", "2c", 0, 0.5, 0.5], ["Ru", "8j", 0.0677, 0.2155, 0.5], ["Al", "2a", 0, 0, 0], ["B", "4g", 0.3748, 0.8748, 0]], "relaxed_in": "r²SCAN", "starting_structure": "a calculated one from the Alexandria database"}, "values": {"plasma_frequency_eV": 3.3, "rms_fermi_velocity_1e5_m_per_s": 4.88, "resistivity_times_mean_free_path_1e-16_ohm_m2": 24.0, "lowest_plasma_frequency_eV": 1.53, "highest_plasma_frequency_eV": 5.29, "resistivity_times_mean_free_path_along_best_axis_1e-16_ohm_m2": 10.1, "resistivity_times_mean_free_path_along_worst_axis_1e-16_ohm_m2": 76.9}, "ground_state": {"method": "r²SCAN", "program": "dft", "energy_above_hull_meV_per_atom": 0, "magnetic_order": "none"}, "notes_on_the_results": {"notes": ["The plasma frequency is 1.53 eV in the ab plane and 5.29 along c, with a root mean square of 3.30. On their own k-mesh, these sums have 0.22 states per eV and atom at the Fermi level.", "The resistivity times λ is 76.9 × 10⁻¹⁶ Ω m² in the ab plane and 10.1 along c, with a harmonic mean of 24.0.", "Its free electrons move almost only along one direction. Such a metal often opens a gap by a Peierls distortion, which needs a larger cell or less symmetry than the relaxation allows."]}, "run_times": {"this_property": ["r²SCAN single point with band energies, 10 runs (20 atoms, 162 k-points): from 8 s (bands at 45 k-points) to 41 s (bands at 722 k-points) on 16 vCPUs (AMD EPYC), summing to 4.9 min.", "BoltzTraP2, band interpolation and Boltzmann transport, 5 runs (20 atoms, 13 bands): from 2 s (45 irreducible k-points) to 22 s (1,444 irreducible k-points) on 4 vCPUs (AMD EPYC), summing to 40 s.", "Together these used 81 vCPU-minutes."]}}